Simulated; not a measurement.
{"formula": "Rb2O2", "space_group": "Cmce", "property": "Bader charges", "method": {"name": "r²SCAN, with Bader's analysis of the density", "program": "our DFT code", "known_error": "In our tests on over 100 crystals, our DFT code's and VASP's mean charges of an element differed by 0.01 e in the median, and by about 0.3 e at most, in perchlorates, where our DFT code's match a calculation with all the electrons."}, "notes": ["A Bader charge is not an oxidation state: in a salt it's usually smaller, and in an alloy it also counts how the atoms share the space.", "Our own script averages the atoms' charges, and gives any maximum of the density on a bond between two like atoms of a non-metal or metalloid to those atoms.", "The remaining notes are on the crystal's structure and ground state.", "The gap in r²SCAN is typically 20 to 30% too narrow, by our tests."], "structure": {"cell": {"a": 7.074, "b": 7.307, "c": 6.82}, "sites": [["Rb", "8e", 0.25, 0.1622, 0.25], ["O", "8f", 0, 0.0827, 0.5657]], "relaxed_in": "r²SCAN", "starting_structure": "a calculated one from the Alexandria database"}, "values": {"mean_charges_e": {"Rb": 0.82, "O": -0.82}, "mean_basin_volumes_Å3": {"Rb": 26.2, "O": 16.5}}, "ground_state": {"method": "r²SCAN", "program": "our DFT code", "energy_above_hull_meV_per_atom": 0, "magnetic_order": "none"}, "notes_on_the_results": {"notes": ["The basins leave out 3% of the cell, where the density is under 0.001 electrons per bohr³."]}, "run_times": {"this_property": ["Our DFT code, r²SCAN single point with Bader charges (8 atoms, 216 k-points): 12 s on 4 vCPUs (Intel Xeon)."]}}